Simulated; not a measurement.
{"formula": "PbCO3", "space_group": "Pnma", "property": "point defect", "of": {"defect": "Sr on Pb's site"}, "method": {"name": "r²SCAN supercell at one k-point, searched from several starting structures in PBEsol, corrected for its size, and set against HSE06's band edges", "program": "VASP 6.6.1, with our DFT code for the band edges and the permittivity, and pydefect 0.10.1 for the correction"}, "notes": ["Charges from +2 to −2 were calculated, in a supercell of 80 atoms whose images lie 10.5 Å apart. There, at one mean-value k-point, away from Γ, VASP relaxed 15 defect structures with PBEsol, and then, with r²SCAN, the best at each charge that the defect held. A relaxation stops, often at its first step in the second functional, once it is predicted to gain under 4 meV more in the first or 8 meV in the second, and that gain is counted. One that runs out of steps may have up to 50 meV left. The size correction (after Kumagai and Oba) uses a static permittivity of 20 to 34 by axis.", "O₂ is taken as no richer than at 1000 K and 1 bar, and all else is at 0 K.", "An electron that might trap itself beside it wasn't sought. Only the nearest neighbours are listed, so longer bonds may be left out. In such a compound of Pb, HSE06's gap may be too wide as well as too narrow, and the levels' depths err with it. The edges' error also passes into the formation energies of charged states, and of those with a shallow or localised carrier.", "The remaining notes are on the crystal's structure and ground state.", "The gap in r²SCAN is typically 20 to 30% too narrow, by our tests.", "With spin–orbit coupling a gap in r²SCAN is usually too narrow, so it needn't be nearer the real one than the gap without."], "caution": "Some of these results are doubtful; see the notes after them.", "structure": {"cell": {"a": 6.094, "b": 5.189, "c": 8.529}, "sites": [["Pb", "4c", 0.2459, 0.25, 0.0831], ["C", "4c", 0.0886, 0.25, 0.7397], ["O", "4c", 0.097, 0.25, 0.5888], ["O", "8d", 0.0906, 0.0351, 0.8155]], "relaxed_in": "r²SCAN", "starting_structure": "a calculated one from the Materials Project"}, "values": {"host_band_gap_eV": 4.63, "stable_charges": [0], "transition_levels": [], "formation_energy_with_fermi_level_at_valence_band_top_eV": {"0": 0.01}, "formation_energy_with_fermi_level_in_mid_gap_eV": 0.01, "growth_for_these_energies": {"favours_the_defect": "most", "chemical_potentials_from_elements_at_0_K_eV": {"Sr": -5.05, "Pb": -0.2}, "in_equilibrium_with": ["solid SrCO₃ from the Materials Project"]}}, "ground_state": {"method": "r²SCAN", "program": "our DFT code", "energy_above_hull_meV_per_atom": 0, "magnetic_order": "none"}, "notes_on_the_results": {"notes": ["Aligned by the mean electrostatic potential, HSE06's valence-band top lies 0.52 eV below r²SCAN's, and its conduction-band bottom 0.30 eV above r²SCAN's, whose gap is 3.81 eV with the supercell's settings. These values leave out spin–orbit coupling, which narrows the ground state's gap by 0.27 eV. Unless it is said below, a deep level stays put while those edges move, so its depth changes by that edge's shift.", "At a charge of 0, it has 9 O at 2.57 to 2.76 Å and 3 C at 3.05 to 3.08 Å, where Pb had 9 O at 2.59 to 2.77 Å and 3 C at 3.09 Å. At a charge of +1 the defect has the localised hole. 43% of its orbital is on one O, with 52% in all on two more O nearby. The first O's bond to C, of 1.29 Å, hardly changes, and its bond to Sr, of 2.57 Å, hardly changes. Farther out, two Pb at 2.78 to 2.82 Å move most, by 0.25 Å outwards.", "The following capture's numbers are only for information, and aren't settled, since the energy of one of its two charges isn't. At a charge of +1 the defect can capture an electron from the conduction-band bottom, which frees 3.72 eV. The atoms then move, by 6.3 amu^½ Å in mass-weighted distance, and give 1.17 eV to phonons, so the emission peaks at 2.55 eV. Of that relaxation, 0.41 eV is the correction for the cell's size, mostly for the ions' polarisation beyond it. The motion and its forces are only those within the cell. By the forces that set off that motion, the phonons' mean energy is 61 meV, and so the Huang–Rhys factor is 19. That makes the band 0.63 eV wide at half its height in the cold, and 0.69 eV at 300 K. The two states' parabolas cross 1.4 eV up, which is the classical barrier to capture without light. Any error in HSE06's gap passes into these energies.", "A hole traps itself beside it by 0.91 eV, and in the perfect crystal by 0.83 eV, so the defect hardly binds it, and the energy and levels at a charge of +1 aren't counted.", "These numbers aren't settled, and are only for information. With the Fermi level at the valence-band top, the formation energy came out at −0.90 eV at a charge of +1. A localised carrier's energy is from an orbital of the distorted cell without it, and moves with its band edge from r²SCAN to HSE06. Counted from the valence-band top, the runs put the level (+1/0) at 0.91 eV.", "The remaining notes are on the crystal's structure and ground state.", "The crystal's relaxation began in space group P2_1/c with 20 atoms in the primitive cell, and ended within 0.03 Å of the higher symmetry of space group Pnma."], "on_the_method": {"known_error": "This sort of defect wasn't checked systematically, but donors' levels deeper than 0.1 eV were 0.4 eV from measured ones on average, and anion vacancies' 0.6 eV; formation energies were 0.5 eV off for Schottky and Frenkel pairs, nearly all in halides, and a like calculation of neutral oxygen vacancies was 0.8 eV off."}}, "run_times": {"this_property": ["Our DFT code, r²SCAN single point, 2 runs (20 atoms): 13 s (36 k-points) and 24 s (144 k-points) on 4 vCPUs (AMD EPYC).", "Our DFT code, HSE06 single point with band energies (20 atoms, 24 k-points, bands at 1 k-point): 44 s on 16 vCPUs (AMD EPYC).", "Our DFT code, r²SCAN single point with band energies (20 atoms, 90 k-points, bands at 4 k-points): 19 s on 4 vCPUs (AMD EPYC).", "Our DFT code, r²SCAN DFPT Γ-point phonons, permittivity and Born charges with their ground state (20 atoms, 36 k-points, further k-points of its own for the field's response): 36 s on 16 vCPUs (AMD EPYC).", "pydefect, finite-size charge corrections, 18 runs: 1 to 4 s each on 4 vCPUs (AMD EPYC), summing to 42 s.", "Its runs, timed or not, include those on the perfect crystal, and any on an element, but not those behind its hull of competing phases."]}}